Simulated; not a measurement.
{"formula": "Fe3F8·2H2O", "space_group": "P-1", "property": "refractive index and optical absorption", "method": {"name": "r²SCAN+U by independent particles, moved to HSE06's gap, without excitons, local fields, phonons or spin–orbit coupling", "program": "dft", "known_error": "We have no test on magnets, and in our tests on 54 other crystals with direct gaps over 1.2 eV, it missed the refractive index measured below the gap by 3% on average."}, "notes": ["In a magnet one shift for all transitions is crude, and those within an ion's own shell, which colour many such crystals, are missing.", "The onsets share the error of HSE06's gap. In our tests on 44 magnetic insulators of 3d metals, HSE06 missed the measured gap, mostly an edge of absorption, by 0.7 eV on average, and was usually too wide.", "Coordinates of k are in the reciprocal axes of the conventional cell.", "The remaining notes are on the crystal's structure and ground state.", "The crystal's structure is within 0.1 Å of space group C2/m.", "In our tests on five chlorides and bromides, the gap in r²SCAN with a U was up to 1.5 eV too narrow. We have tested no fluoride, whose gap may be several eV too narrow.", "r²SCAN+U can choose the wrong magnetic order, or give one to a crystal that really has none.", "With a U, an order of the d orbitals can distort a crystal far more than it really does."], "caution": "The crystal's structure or ground state is in some doubt; see the notes after the results.", "structure": {"cell": {"a": 5.297, "b": 5.3, "c": 7.389, "alpha": 71.39, "beta": 71.06, "gamma": 89.12}, "sites": [["Fe", "1a", 0, 0, 0], ["Fe", "1e", 0.5, 0.5, 0], ["Fe", "1f", 0.5, 0, 0.5], ["O", "2i", 0.2507, 0.7531, 0.4428], ["H", "2i", 0.1084, 0.8192, 0.3895], ["H", "2i", 0.3149, 0.6068, 0.3929], ["F", "2i", 0.1636, 0.0643, 0.7126], ["F", "2i", 0.1728, 0.6738, 0.0612], ["F", "2i", 0.3035, 0.1938, 0.0023], ["F", "2i", 0.4347, 0.3437, 0.2873]], "relaxed_in": "r²SCAN+U (U = 2.5 eV on Fe)", "starting_structure": "a measured one from the Crystallography Open Database"}, "values": {"refractive_index_at_long_wavelengths": 1.61, "electronic_permittivity": 2.58, "refractive_index_at_589_nm": 1.55, "refractive_index_at_589_nm_by_polarisation": {"at 45° from c": 1.47, "at 37° from a": 1.57, "at 49° from b": 1.61}, "birefringence_at_long_wavelengths": 0.14, "birefringence_at_589_nm": 0.137, "abbe_number": null, "onset_of_direct_absorption_at_1_per_μm_eV": 1.34, "onset_above_band_gap_eV": 0.02, "onset_of_direct_absorption_at_10_per_μm_eV": 1.37, "direct_absorption_at_589_nm_per_μm": 0, "efficiency_of_an_ideal_solar_cell_0.5_μm_thick_by_direct_absorption_percent": 8.4}, "ground_state": {"method": "r²SCAN+U", "program": "dft", "energy_above_hull_meV_per_atom": 0, "magnetic_order": "ferrimagnetic", "kind_of_order_is_decided_in_this_method": false}, "notes_on_the_results": {"notes": ["Every transition is moved up by 0.58 eV, which makes the least direct gap 1.34 eV, as in HSE06. The band gap in HSE06 is 1.32 eV, and without a phonon or the flip of a spin nothing is absorbed between the two.", "The transition across r²SCAN+U's least direct gap, at the zone-boundary point k = (0.5, −0.5, 0), is weak: its Kane energy 2|p|²/m is 0.04 eV, as a mean over polarisations. No transition at that point up to 3.0 eV higher has a mean Kane energy of 1 eV. But absorption is strong just above that gap, so the transition across the least direct gap doesn't describe the edge.", "Some polarisation reaches 1 per μm at 1.34 eV, but from 1.50 to 2.44 eV none does, and only at 3.96 eV do they all. The first polarisation lies at 39° from c and the last at 18° from a, 55° apart. In between, the strongest absorption falls back to 0.00 per μm, at 1.64 eV.", "Up to 8 eV, the mean ε₂, smoothed, has 6 peaks, of which the lowest in energy and the most prominent are 1.3 at 1.4 eV, 0.74 at 4.8 eV, 3.0 at 6.0 eV and 1.1 at 7.0 eV.", "The mean index rises by 0.0535 from 656 to 486 nm, for an Abbe number of 10.4, which doesn't count, since the crystal absorbs at or near those wavelengths.", "The mean indices, the absorption, its onsets and the efficiency are from n and k averaged over the three principal polarisations, whose permittivities are the eigenvalues of the complex tensor. The electronic permittivity is the mean of those eigenvalues in the static limit, and so needn't be the mean index squared.", "Sunlight (AM1.5G) offers 35.4 mA/cm² above the band gap of 1.32 eV, of which a film 500 nm thick on a mirror, with no reflection at its front, absorbs 9.2. With only the radiative loss of a perfect absorber with that gap, a film's efficiency would be 8.4%.", "At photon energies where a polarisation has a negative ε₁ and an ε₂ under 0.05, it reflects light and hardly absorbs it, so its k counts as zero in the absorption, the onsets and the efficiency.", "The remaining notes are on the crystal's structure and ground state.", "The crystal's relaxation began in space group C2/m with 17 atoms in the primitive cell, and didn't keep that symmetry.", "The magnetic order is undecided, since the lowest states are too close to rank with confidence."]}, "run_times": {"this_property": ["HSE06 single point with band energies (17 atoms, 48 k-points, bands at 5 k-points, spin-polarised): 59 s on 16 vCPUs (AMD EPYC).", "r²SCAN+U single point with independent-particle optics, 2 runs (17 atoms, 240 k-points, spin-polarised): 83 s (1 k-point for the optics, 37 empty bands) and 13 min (59 empty bands) on 16 vCPUs (AMD EPYC).", "Together these used 4.1 vCPU-hours."]}}